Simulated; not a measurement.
{"material": "ScSi on ZnO(0001)", "family": "contacts to zinc oxide and gallium oxide", "design": {"semiconductor": "ZnO", "face": "(0001)", "contact": "ScSi"}, "name": "ScSi on ZnO(0001)", "semiconductor": "ZnO", "semiconductor_face": "(0001)", "contact": "ScSi", "contact_structure": "CrB type", "contact_space_group": "Cmcm", "spin": "none, so any magnetic order is left out", "terminating_element": null, "segregated_element": null, "method": "Periodic cells of alternating semiconductor and contact, each with two interfaces and its own orientation of the contact, which takes the strain. The learned potential PET-MAD chose each cell's endings and arrangement. Our DFT code then relaxed all but the semiconductor's middle in r²SCAN (PAW, 480 eV). A barrier joins r²SCAN's Fermi level to the bulk's HSE06 band edges through the electrostatic potential in that middle, with spin–orbit coupling in the valence edge. It is the named face's, and the interface energy is the mean of that face's and the opposite one's. The interface energy is against the bulk semiconductor and the strained contact, whose strain energy is the learned potential's, at the chemical potentials given, which are in the middle of any range that is left free, and against the pure element for any added atoms. That with no reservoir has each cell at the potentials that favour it least, of those that the two crystals allow. A relaxation has settled once its forces are under 0.12 eV/Å and the next step promises under 0.03 eV, or once they are under 0.35 eV/Å and two steps have gained under 0.03 eV.", "check_against_measurements": {"summary": "This method failed its comparison with measurements on such contacts. Against published electron barriers of 28 contacts on ZnO and β-Ga₂O₃, it was 0.57 eV off (root mean square), and 0.28 eV too low on average. The difference between two contacts was 0.75 eV off, which is worse than the 0.25 eV of predicting none, as it makes barriers vary with the metal far more than measured ones do. Compounds and interface energies are unchecked. That comparison came before the search was made to favour stoichiometric faces, and a rerun of most of its cases was still worse than predicting none. The calculated gaps of ZnO and β-Ga₂O₃ are only 2.50 and 4.19 eV, against a measured 3.35 (as quoted in Allen's thesis, University of Canterbury, 2008) and 4.88 (as quoted by Mock et al., Physical Review B 96, 245205, 2017), so hole barriers are probably too low. So these values are this method's, and aren't known to be a real contact's.", "properties": {}}, "notes": ["on this polar face the barrier is rough, as the potential's slope in the semiconductor's middle is followed in a straight line to the face", "every interface is clean and at 0 K; the search lets the outer 3 to 4 Å of each crystal mix, which for a reactive metal can take up most or all of the contact, as that may be only 11 Å thick", "the search is short and can miss the lowest arrangement, and the barriers have no image lowering or band bending", "the k-mesh is shifted to leave out the zone's centre, so states at a band's very edge aren't sampled; a negative barrier means that the Fermi level lies in the band, and its size is rough", "VASP supplied the band edges' small steps from the k-mesh to the true extrema, and the spin–orbit shift", "in choosing the cells, any more or less O than a stoichiometric face has was priced at whichever end of the semiconductor's range of chemical potentials favours it least", "the search could add or remove outer atoms, so the element that meets the contact needn't be the one that usually ends this face"], "caution": "Some of these results are doubtful; see the notes after them.", "electron_barrier_eV": -0.07, "hole_barrier_eV": 2.57, "hse06_band_gap_eV": 2.5, "interface_energy_J_per_m2": -5.01, "interface_energy_with_no_reservoir_J_per_m2": -2.05, "values_are": "means over the cells", "cells_without_a_result": 0, "barrier_standard_error_eV": 0.19, "barrier_standard_error_is": "from the 0.27 eV by which such a contact's cells usually scatter", "chemical_potentials_against_the_elements_eV": {"Zn": -1.64, "O": -1.64, "Sc": -0.89, "Si": -0.89}, "cells": [{"contact_face": "(010)", "contact_strains_percent": [6.7, -2.9], "area_angstrom2": 45.4, "formula": "O46Sc19Si12Zn39", "electron_barrier_eV": 0.11, "hole_barrier_eV": 2.39, "interface_energy_J_per_m2": -5.28, "rough_electron_barrier_at_the_opposite_face_eV": -0.16, "depth_of_the_deepest_atom_whose_bonding_differs_from_the_bulks_angstrom": 5.2, "k_mesh": [6, 4, 1], "largest_force_eV_per_angstrom": 0.108, "relaxation_settled": true, "thickest_mixed_layer_angstrom": 2.8, "contact_atoms": 31, "contact_atoms_over_3.6_angstrom_from_the_semiconductors": 10, "structure_from_the_learned_potential": {"lattice_angstrom": [[0.0, 5.61, 0.0], [-8.097, -2.805, 0.0], [1.149, 0.119, 36.163]], "species": ["Si", "Si", "Si", "Sc", "Sc", "Sc", "O", "O", "O", "O", "O", "Sc", "Sc", "Sc", "O", "Zn", "Zn", "Zn", "Zn", "O", "O", "O", "O", "O", "Zn", "Zn", "Zn", "Zn", "Zn", "O", "O", "O", "O", "O", "Zn", "Zn", "Zn", "Zn", "Zn", "O", "O", "O", "O", "O", "Zn", "Zn", "Zn", "Zn", "Zn", "O", "O", "O", "O", "O", "Zn", "Zn", "Zn", "Zn", "Zn", "O", "O", "O", "O", "O", "Zn", "Zn", "Zn", "Zn", "Zn", "O", "O", "O", "O", "O", "Zn", "Zn", "Zn", "Zn", "Zn", "Zn", "Zn", "Zn", "Zn", "O", "Zn", "O", "O", "O", "Sc", "O", "Sc", "Sc", "Sc", "O", "O", "O", "O", "O", "Sc", "Sc", "Sc", "Si", "Si", "Si", "Si", "Si", "Si", "Sc", "Sc", "Sc", "Sc", "Sc", "Sc", "Si", "Si", "Si"], "cartesian_positions_angstrom": [[-1.988, 1.134, -15.625], [-4.87, -1.717, -15.494], [-7.28, 1.243, -15.487], [-7.575, -1.662, -14.539], [-2.175, 3.685, -14.438], [-4.507, 1.218, -14.291], [-3.02, -0.267, -13.479], [-0.635, 2.732, -13.317], [-3.385, 2.605, -13.046], [-8.185, -2.654, -12.817], [-5.522, 0.352, -12.662], [-7.375, 1.147, -12.517], [-1.87, 1.182, -12.49], [-4.178, -1.058, -12.019], [-2.914, 0.252, -10.907], [-2.061, 4.221, -10.025], [-3.281, 2.077, -10.024], [-7.908, -0.269, -10.025], [-5.739, -2.397, -9.778], [-1.628, 4.648, -8.177], [-8.074, -0.876, -8.178], [-6.425, 1.982, -8.236], [-3.25, 1.809, -8.081], [-4.916, -1.037, -8.184], [-8.094, -2.788, -7.59], [-3.315, -0.09, -7.544], [-1.614, 2.768, -7.457], [-6.397, 0.087, -7.568], [-4.818, 2.786, -7.34], [-6.475, 0.023, -5.591], [-3.244, -0.02, -5.57], [-4.856, 2.796, -5.431], [-0.01, 0.01, -5.606], [-1.613, 2.8, -5.519], [0.026, 1.866, -4.91], [-4.871, -0.91, -4.89], [-6.519, 1.87, -4.892], [-1.617, 4.684, -4.906], [-3.218, 1.833, -4.884], [0.0, 1.87, -2.929], [-4.858, -0.935, -2.929], [-6.478, 1.87, -2.929], [-1.619, 4.675, -2.929], [-3.239, 1.87, -2.929], [-6.478, 0.0, -2.296], [-3.239, 0.0, -2.296], [-4.858, 2.805, -2.296], [0.0, 0.0, -2.296], [-1.619, 2.805, -2.296], [-6.478, 0.0, -0.316], [-3.239, 0.0, -0.316], [-4.858, 2.805, -0.316], [0.0, 0.0, -0.316], [-1.619, 2.805, -0.316], [0.0, 1.87, 0.316], [-4.858, -0.935, 0.316], [-6.478, 1.87, 0.316], [-1.619, 4.675, 0.316], [-3.239, 1.87, 0.316], [0.0, 1.87, 2.296], [-4.858, -0.935, 2.296], [-6.478, 1.87, 2.296], [-1.619, 4.675, 2.296], [-3.239, 1.87, 2.296], [-6.478, 0.0, 2.929], [-3.239, 0.0, 2.929], [-4.858, 2.805, 2.929], [0.0, 0.0, 2.929], [-1.619, 2.805, 2.929], [-6.493, 0.03, 4.952], [-3.246, -0.006, 4.903], [-4.872, 2.791, 4.911], [0.016, 0.027, 4.931], [-1.609, 2.791, 4.893], [-0.003, 1.881, 5.646], [-4.878, -0.918, 5.556], [-6.481, 1.885, 5.636], [-1.592, 4.672, 5.522], [-3.233, 1.878, 5.573], [-3.117, 4.061, 7.455], [-5.603, 3.906, 7.851], [-3.278, 1.424, 8.008], [-0.806, 5.218, 7.886], [-6.661, 2.193, 7.663], [-8.712, -0.62, 8.131], [-0.467, 3.755, 9.33], [-6.278, -0.854, 9.461], [-4.38, 1.491, 9.574], [-6.403, 1.162, 9.369], [-7.038, 2.141, 11.221], [-0.81, 4.047, 11.274], [-6.226, -1.535, 11.331], [-3.566, 1.376, 11.372], [-2.041, 0.017, 11.854], [-7.726, -0.364, 11.99], [-4.898, -0.059, 12.102], [-4.786, 2.824, 12.153], [-2.222, 2.803, 12.072], [-6.187, 1.318, 13.061], [-3.503, 4.18, 13.082], [-0.98, 1.428, 13.186], [-0.765, 4.218, 14.432], [-6.386, -1.619, 14.468], [-3.564, 1.274, 14.502], [-7.635, 2.699, 15.976], [-4.935, -0.17, 15.798], [-2.186, 2.71, 15.789], [-7.614, -0.094, 16.433], [-4.915, 2.661, 16.394], [-2.23, -0.129, 16.45], [-7.633, 2.638, 18.675], [-4.923, -0.125, 18.616], [-2.223, 2.691, 18.631], [-7.588, -0.113, 19.244], [-4.922, 2.682, 19.141], [-2.268, -0.154, 19.252]]}, "structure_relaxed_in_r2scan": {"lattice_angstrom": [[0.0, 5.61, 0.0], [-8.097, -2.805, 0.0], [1.119, 0.119, 36.15]], "species": ["Si", "Si", "Si", "Sc", "Sc", "Sc", "O", "O", "O", "O", "O", "Sc", "Sc", "Sc", "O", "Zn", "Zn", "Zn", "Zn", "O", "O", "O", "O", "O", "Zn", "Zn", "Zn", "Zn", "Zn", "O", "O", "O", "O", "O", "Zn", "Zn", "Zn", "Zn", "Zn", "O", "O", "O", "O", "O", "Zn", "Zn", "Zn", "Zn", "Zn", "O", "O", "O", "O", "O", "Zn", "Zn", "Zn", "Zn", "Zn", "O", "O", "O", "O", "O", "Zn", "Zn", "Zn", "Zn", "Zn", "O", "O", "O", "O", "O", "Zn", "Zn", "Zn", "Zn", "Zn", "Zn", "Zn", "Zn", "Zn", "O", "Zn", "O", "O", "O", "Sc", "O", "Sc", "Sc", "Sc", "O", "O", "O", "O", "O", "Sc", "Sc", "Sc", "Si", "Si", "Si", "Si", "Si", "Si", "Sc", "Sc", "Sc", "Sc", "Sc", "Sc", "Si", "Si", "Si"], "cartesian_positions_angstrom": [[-1.983, 1.13, -15.597], [-4.878, -1.755, -15.477], [-7.24, 1.235, -15.47], [-7.573, -1.704, -14.477], [-2.163, 3.676, -14.406], [-4.505, 1.255, -14.254], [-3.023, -0.278, -13.477], [-0.6, 2.69, -13.328], [-3.366, 2.613, -13.022], [-8.215, -2.706, -12.789], [-5.507, 0.349, -12.664], [-7.369, 1.112, -12.489], [-1.872, 1.172, -12.489], [-4.148, -1.034, -11.998], [-2.879, 0.238, -10.895], [-1.917, 4.17, -10.079], [-3.412, 2.104, -10.045], [-7.867, -0.282, -10.0], [-5.77, -2.245, -9.745], [-1.634, 4.648, -8.183], [-8.086, -0.873, -8.155], [-6.432, 1.996, -8.22], [-3.258, 1.814, -8.082], [-4.938, -1.028, -8.137], [-8.103, -2.79, -7.6], [-3.307, -0.086, -7.583], [-1.636, 2.774, -7.472], [-6.419, 0.111, -7.564], [-4.823, 2.774, -7.344], [-6.48, 0.027, -5.573], [-3.247, -0.019, -5.578], [-4.856, 2.797, -5.423], [-0.017, 0.01, -5.596], [-1.62, 2.801, -5.519], [0.019, 1.868, -4.918], [-4.871, -0.907, -4.899], [-6.522, 1.878, -4.896], [-1.624, 4.684, -4.913], [-3.22, 1.83, -4.89], [0.0, 1.87, -2.929], [-4.858, -0.935, -2.929], [-6.478, 1.87, -2.929], [-1.619, 4.675, -2.929], [-3.239, 1.87, -2.929], [-6.478, 0.0, -2.296], [-3.239, 0.0, -2.296], [-4.858, 2.805, -2.296], [0.0, 0.0, -2.296], [-1.619, 2.805, -2.296], [-6.478, 0.0, -0.316], [-3.239, 0.0, -0.316], [-4.858, 2.805, -0.316], [0.0, 0.0, -0.316], [-1.619, 2.805, -0.316], [0.0, 1.87, 0.316], [-4.858, -0.935, 0.316], [-6.478, 1.87, 0.316], [-1.619, 4.675, 0.316], [-3.239, 1.87, 0.316], [0.0, 1.87, 2.296], [-4.858, -0.935, 2.296], [-6.478, 1.87, 2.296], [-1.619, 4.675, 2.296], [-3.239, 1.87, 2.296], [-6.478, 0.0, 2.929], [-3.239, 0.0, 2.929], [-4.858, 2.805, 2.929], [0.0, 0.0, 2.929], [-1.619, 2.805, 2.929], [-6.479, 0.019, 4.952], [-3.24, -0.001, 4.9], [-4.87, 2.789, 4.902], [0.016, 0.019, 4.917], [-1.605, 2.78, 4.878], [0.001, 1.874, 5.662], [-4.866, -0.927, 5.558], [-6.48, 1.878, 5.645], [-1.576, 4.66, 5.524], [-3.231, 1.886, 5.581], [-3.12, 4.113, 7.446], [-5.598, 3.895, 7.852], [-3.214, 1.429, 8.04], [-0.798, 5.275, 7.907], [-6.665, 2.204, 7.636], [-8.797, -0.602, 8.109], [-0.478, 3.762, 9.302], [-6.239, -0.858, 9.46], [-4.392, 1.52, 9.565], [-6.401, 1.157, 9.34], [-7.011, 2.121, 11.203], [-0.789, 4.036, 11.263], [-6.217, -1.53, 11.327], [-3.564, 1.387, 11.36], [-2.053, -0.003, 11.851], [-7.74, -0.39, 11.964], [-4.897, -0.053, 12.101], [-4.767, 2.845, 12.148], [-2.216, 2.811, 12.073], [-6.178, 1.357, 13.029], [-3.465, 4.218, 13.023], [-0.992, 1.412, 13.167], [-0.748, 4.228, 14.439], [-6.429, -1.633, 14.489], [-3.568, 1.274, 14.507], [-7.646, 2.68, 16.049], [-4.941, -0.188, 15.814], [-2.182, 2.717, 15.814], [-7.611, -0.104, 16.43], [-4.918, 2.655, 16.363], [-2.239, -0.149, 16.43], [-7.647, 2.644, 18.718], [-4.937, -0.15, 18.647], [-2.22, 2.698, 18.642], [-7.605, -0.106, 19.235], [-4.926, 2.658, 19.109], [-2.276, -0.154, 19.231]]}}, {"contact_face": "(010)", "contact_strains_percent": [4.4, -4.7], "area_angstrom2": 72.7, "formula": "O73Sc32Si20Zn64", "electron_barrier_eV": -0.26, "hole_barrier_eV": 2.76, "interface_energy_J_per_m2": -4.74, "rough_electron_barrier_at_the_opposite_face_eV": 0.09, "depth_of_the_deepest_atom_whose_bonding_differs_from_the_bulks_angstrom": 5.3, "k_mesh": [4, 4, 1], "largest_force_eV_per_angstrom": 0.114, "relaxation_settled": true, "thickest_mixed_layer_angstrom": 3.0, "contact_atoms": 52, "contact_atoms_over_3.6_angstrom_from_the_semiconductors": 20, "structure_from_the_learned_potential": {"lattice_angstrom": [[-1.619, 8.415, 0.0], [-8.097, -2.805, 0.0], [2.526, 4.439, 36.586]], "species": ["Si", "Si", "Si", "Si", "Si", "Sc", "Sc", "Sc", "Sc", "Sc", "O", "O", "O", "O", "O", "O", "O", "Sc", "Sc", "Sc", "Sc", "Sc", "Zn", "O", "O", "Zn", "Zn", "Zn", "Zn", "Zn", "Zn", "Zn", "O", "O", "O", "O", "O", "O", "O", "O", "Zn", "Zn", "Zn", "Zn", "Zn", "Zn", "Zn", "Zn", "O", "O", "O", "O", "O", "O", "O", "O", "Zn", "Zn", "Zn", "Zn", "Zn", "Zn", "Zn", "Zn", "O", "O", "O", "O", "O", "O", "O", "O", "Zn", "Zn", "Zn", "Zn", "Zn", "Zn", "Zn", "Zn", "O", "O", "O", "O", "O", "O", "O", "O", "Zn", "Zn", "Zn", "Zn", "Zn", "Zn", "Zn", "Zn", "O", "O", "O", "O", "O", "O", "O", "O", "Zn", "Zn", "Zn", "Zn", "Zn", "Zn", "Zn", "Zn", "O", "O", "O", "O", "O", "O", "O", "O", "Zn", "Zn", "Zn", "Zn", "Zn", "Zn", "Zn", "Zn", "Zn", "Zn", "Zn", "O", "Zn", "Zn", "Zn", "Zn", "O", "Zn", "O", "O", "O", "Sc", "O", "O", "Sc", "Sc", "Sc", "Sc", "Sc", "Sc", "O", "O", "O", "O", "O", "O", "O", "O", "O", "Sc", "Sc", "Sc", "Sc", "Sc", "Si", "Si", "Si", "Si", "Si", "Si", "Si", "Si", "Si", "Si", "Sc", "Sc", "Sc", "Sc", "Sc", "Sc", "Sc", "Sc", "Sc", "Sc", "Si", "Si", "Si", "Si", "Si"], "cartesian_positions_angstrom": [[-4.626, 6.366, -15.806], [-5.158, 0.706, -15.744], [-7.507, 3.528, -15.669], [-2.277, 3.434, -15.672], [-8.142, -2.006, -15.588], [-4.891, 3.623, -14.998], [-7.129, 6.437, -14.989], [-7.796, 0.76, -14.957], [-2.596, 0.719, -14.553], [-2.217, 6.128, -14.443], [-3.56, 4.838, -13.45], [-5.374, 2.702, -13.279], [-3.374, 7.569, -13.29], [-8.882, 4.066, -13.112], [-5.073, -1.458, -13.082], [-7.386, 1.168, -13.023], [-3.402, 1.299, -12.788], [-5.328, 0.6, -12.802], [-4.856, 6.273, -12.536], [-0.188, -0.015, -12.415], [-7.156, 3.237, -12.391], [-3.757, 3.292, -12.156], [-0.647, 2.88, -11.949], [-5.42, 4.492, -11.534], [-7.813, 2.806, -10.566], [-1.585, 4.545, -10.256], [-4.642, -0.533, -10.054], [-8.018, -1.387, -10.075], [-3.157, 7.404, -10.029], [-6.285, 1.519, -10.008], [-8.59, 4.595, -9.956], [-4.915, 5.539, -9.911], [-1.602, 4.678, -8.272], [-8.084, -0.958, -8.186], [-4.878, 4.726, -8.181], [-4.858, -0.916, -8.126], [-3.254, 1.867, -8.215], [-6.46, 1.835, -8.103], [-8.117, 4.663, -8.074], [-3.231, 7.481, -8.062], [-1.675, 2.778, -7.613], [-4.802, 2.808, -7.577], [-8.086, 2.758, -7.521], [-6.51, 5.626, -7.473], [-3.233, 0.088, -7.491], [-6.491, -0.03, -7.456], [-3.191, 5.573, -7.493], [-0.015, 0.013, -7.401], [-6.486, -0.003, -5.516], [-8.097, 2.794, -5.556], [-3.241, 0.006, -5.524], [-4.858, 2.819, -5.582], [-6.481, 5.611, -5.527], [-0.002, 0.005, -5.476], [-1.617, 2.81, -5.611], [-3.228, 5.595, -5.545], [-8.124, -0.914, -4.89], [-1.609, 4.652, -4.901], [-4.855, -0.931, -4.892], [-6.46, 1.883, -4.908], [-8.093, 4.654, -4.892], [-3.257, 7.465, -4.895], [-3.237, 1.89, -4.916], [-4.857, 4.666, -4.902], [-8.097, -0.935, -2.929], [-1.619, 4.675, -2.929], [-4.858, -0.935, -2.929], [-6.478, 1.87, -2.929], [-8.097, 4.675, -2.929], [-3.239, 7.48, -2.929], [-3.239, 1.87, -2.929], [-4.858, 4.675, -2.929], [-6.478, 0.0, -2.296], [-8.097, 2.805, -2.296], [-3.239, 0.0, -2.296], [-4.858, 2.805, -2.296], [-6.478, 5.61, -2.296], [0.0, 0.0, -2.296], [-1.619, 2.805, -2.296], [-3.239, 5.61, -2.296], [-6.478, 0.0, -0.316], [-8.097, 2.805, -0.316], [-3.239, 0.0, -0.316], [-4.858, 2.805, -0.316], [-6.478, 5.61, -0.316], [0.0, 0.0, -0.316], [-1.619, 2.805, -0.316], [-3.239, 5.61, -0.316], [-8.097, -0.935, 0.316], [-1.619, 4.675, 0.316], [-4.858, -0.935, 0.316], [-6.478, 1.87, 0.316], [-8.097, 4.675, 0.316], [-3.239, 7.48, 0.316], [-3.239, 1.87, 0.316], [-4.858, 4.675, 0.316], [-8.097, -0.935, 2.296], [-1.619, 4.675, 2.296], [-4.858, -0.935, 2.296], [-6.478, 1.87, 2.296], [-8.097, 4.675, 2.296], [-3.239, 7.48, 2.296], [-3.239, 1.87, 2.296], [-4.858, 4.675, 2.296], [-6.478, 0.0, 2.929], [-8.097, 2.805, 2.929], [-3.239, 0.0, 2.929], [-4.858, 2.805, 2.929], [-6.478, 5.61, 2.929], [0.0, 0.0, 2.929], [-1.619, 2.805, 2.929], [-3.239, 5.61, 2.929], [-6.527, -0.044, 4.929], [-8.068, 2.796, 4.932], [-3.256, 0.035, 4.911], [-4.9, 2.78, 4.93], [-6.463, 5.643, 4.888], [0.064, 0.01, 4.968], [-1.648, 2.8, 4.923], [-3.21, 5.624, 4.899], [-8.142, -0.925, 5.656], [-1.566, 4.672, 5.553], [-4.896, -0.928, 5.644], [-6.475, 1.802, 5.616], [-8.025, 4.668, 5.594], [-3.239, 7.532, 5.449], [-3.268, 1.899, 5.684], [-4.854, 4.666, 5.444], [-3.089, 5.761, 7.445], [-3.496, -0.887, 7.727], [-5.376, 4.861, 7.843], [-7.4, 4.443, 7.48], [-7.279, 2.4, 8.007], [-1.153, -0.073, 7.824], [-5.734, 0.266, 7.911], [-1.859, 3.59, 7.788], [-0.527, 1.853, 7.646], [-3.55, 1.628, 8.18], [-2.29, 2.71, 9.534], [-6.284, -1.109, 9.378], [-8.189, 3.008, 9.631], [-7.87, 5.048, 9.324], [-5.866, 5.014, 9.697], [-1.844, 8.254, 9.63], [-8.323, -0.895, 9.715], [-2.803, 7.714, 11.354], [-2.947, 2.492, 11.399], [-5.526, -0.466, 11.155], [-8.193, 2.27, 11.409], [-5.545, 5.19, 11.583], [-1.253, 1.27, 11.599], [-7.355, 0.328, 11.356], [-7.487, 6.035, 11.807], [-4.718, 7.127, 11.724], [-4.462, 1.138, 12.021], [-1.57, 3.819, 12.166], [-6.748, 3.5, 12.163], [-1.482, 6.476, 12.243], [-4.108, 3.941, 12.281], [-0.373, 2.415, 13.151], [-7.979, 4.793, 13.36], [-5.424, 2.488, 13.382], [-2.602, 4.982, 13.487], [-3.439, -0.305, 13.626], [-2.443, 8.044, 14.461], [-5.982, -0.391, 14.552], [-5.368, 5.288, 14.546], [-8.071, 2.191, 14.608], [-2.889, 2.283, 14.59], [-4.157, 3.777, 15.929], [-6.424, 6.642, 16.084], [-1.25, 6.542, 15.894], [-7.04, 0.908, 16.207], [-1.878, 0.886, 16.119], [-6.745, 3.758, 16.569], [-7.383, -1.879, 16.574], [-3.828, 6.547, 16.574], [-1.553, 3.736, 16.556], [-4.462, 0.99, 16.634], [-4.159, 3.781, 18.741], [-6.427, 6.59, 18.839], [-1.228, 6.548, 18.737], [-7.05, 0.956, 18.898], [-1.899, 0.955, 18.795], [-6.73, 3.755, 19.368], [-7.393, -1.905, 19.391], [-3.824, 6.589, 19.381], [-1.581, 3.764, 19.27], [-4.473, 1.007, 19.46]]}, "structure_relaxed_in_r2scan": {"lattice_angstrom": [[-1.619, 8.415, 0.0], [-8.097, -2.805, 0.0], [2.477, 4.413, 36.643]], "species": ["Si", "Si", "Si", "Si", "Si", "Sc", "Sc", "Sc", "Sc", "Sc", "O", "O", "O", "O", "O", "O", "O", "Sc", "Sc", "Sc", "Sc", "Sc", "Zn", "O", "O", "Zn", "Zn", "Zn", "Zn", "Zn", "Zn", "Zn", "O", "O", "O", "O", "O", "O", "O", "O", "Zn", "Zn", "Zn", "Zn", "Zn", "Zn", "Zn", "Zn", "O", "O", "O", "O", "O", "O", "O", "O", "Zn", "Zn", "Zn", "Zn", "Zn", "Zn", "Zn", "Zn", "O", "O", "O", "O", "O", "O", "O", "O", "Zn", "Zn", "Zn", "Zn", "Zn", "Zn", "Zn", "Zn", "O", "O", "O", "O", "O", "O", "O", "O", "Zn", "Zn", "Zn", "Zn", "Zn", "Zn", "Zn", "Zn", "O", "O", "O", "O", "O", "O", "O", "O", "Zn", "Zn", "Zn", "Zn", "Zn", "Zn", "Zn", "Zn", "O", "O", "O", "O", "O", "O", "O", "O", "Zn", "Zn", "Zn", "Zn", "Zn", "Zn", "Zn", "Zn", "Zn", "Zn", "Zn", "O", "Zn", "Zn", "Zn", "Zn", "O", "Zn", "O", "O", "O", "Sc", "O", "O", "Sc", "Sc", "Sc", "Sc", "Sc", "Sc", "O", "O", "O", "O", "O", "O", "O", "O", "O", "Sc", "Sc", "Sc", "Sc", "Sc", "Si", "Si", "Si", "Si", "Si", "Si", "Si", "Si", "Si", "Si", "Sc", "Sc", "Sc", "Sc", "Sc", "Sc", "Sc", "Sc", "Sc", "Sc", "Si", "Si", "Si", "Si", "Si"], "cartesian_positions_angstrom": [[-4.609, 6.359, -15.842], [-5.151, 0.73, -15.76], [-7.488, 3.548, -15.661], [-2.255, 3.423, -15.732], [-8.129, -2.003, -15.612], [-4.854, 3.606, -14.999], [-7.091, 6.465, -15.01], [-7.78, 0.79, -15.004], [-2.607, 0.666, -14.62], [-2.229, 6.096, -14.444], [-3.549, 4.801, -13.456], [-5.369, 2.699, -13.26], [-3.396, 7.559, -13.302], [-8.945, 4.008, -13.049], [-5.032, -1.41, -13.131], [-7.42, 1.133, -13.048], [-3.362, 1.331, -12.848], [-5.3, 0.632, -12.844], [-4.852, 6.245, -12.566], [-0.206, -0.073, -12.394], [-7.16, 3.228, -12.43], [-3.745, 3.296, -12.144], [-0.559, 3.047, -11.723], [-5.384, 4.47, -11.551], [-7.78, 2.837, -10.569], [-1.69, 4.772, -10.258], [-4.995, -0.837, -10.032], [-7.686, -1.349, -10.092], [-3.079, 7.235, -10.02], [-6.351, 1.47, -10.01], [-8.345, 4.725, -9.979], [-5.094, 5.554, -9.919], [-1.615, 4.68, -8.257], [-8.065, -0.97, -8.196], [-4.904, 4.728, -8.18], [-4.888, -0.914, -8.033], [-3.25, 1.881, -8.153], [-6.471, 1.831, -8.107], [-8.12, 4.649, -8.039], [-3.245, 7.464, -8.078], [-1.648, 2.778, -7.649], [-4.817, 2.81, -7.592], [-8.101, 2.754, -7.526], [-6.52, 5.624, -7.434], [-3.247, 0.074, -7.533], [-6.511, -0.011, -7.414], [-3.221, 5.56, -7.497], [-0.031, 0.002, -7.434], [-6.495, -0.001, -5.472], [-8.103, 2.79, -5.543], [-3.237, 0.004, -5.528], [-4.862, 2.82, -5.575], [-6.484, 5.608, -5.487], [-0.009, 0.002, -5.488], [-1.613, 2.809, -5.609], [-3.233, 5.592, -5.539], [-8.134, -0.924, -4.892], [-1.612, 4.647, -4.909], [-4.848, -0.922, -4.897], [-6.464, 1.892, -4.907], [-8.106, 4.653, -4.897], [-3.26, 7.467, -4.903], [-3.234, 1.887, -4.939], [-4.855, 4.662, -4.901], [-8.097, -0.935, -2.929], [-1.619, 4.675, -2.929], [-4.858, -0.935, -2.929], [-6.478, 1.87, -2.929], [-8.097, 4.675, -2.929], [-3.239, 7.48, -2.929], [-3.239, 1.87, -2.929], [-4.858, 4.675, -2.929], [-6.478, 0.0, -2.296], [-8.097, 2.805, -2.296], [-3.239, 0.0, -2.296], [-4.858, 2.805, -2.296], [-6.478, 5.61, -2.296], [0.0, 0.0, -2.296], [-1.619, 2.805, -2.296], [-3.239, 5.61, -2.296], [-6.478, 0.0, -0.316], [-8.097, 2.805, -0.316], [-3.239, 0.0, -0.316], [-4.858, 2.805, -0.316], [-6.478, 5.61, -0.316], [0.0, 0.0, -0.316], [-1.619, 2.805, -0.316], [-3.239, 5.61, -0.316], [-8.097, -0.935, 0.316], [-1.619, 4.675, 0.316], [-4.858, -0.935, 0.316], [-6.478, 1.87, 0.316], [-8.097, 4.675, 0.316], [-3.239, 7.48, 0.316], [-3.239, 1.87, 0.316], [-4.858, 4.675, 0.316], [-8.097, -0.935, 2.296], [-1.619, 4.675, 2.296], [-4.858, -0.935, 2.296], [-6.478, 1.87, 2.296], [-8.097, 4.675, 2.296], [-3.239, 7.48, 2.296], [-3.239, 1.87, 2.296], [-4.858, 4.675, 2.296], [-6.478, 0.0, 2.929], [-8.097, 2.805, 2.929], [-3.239, 0.0, 2.929], [-4.858, 2.805, 2.929], [-6.478, 5.61, 2.929], [0.0, 0.0, 2.929], [-1.619, 2.805, 2.929], [-3.239, 5.61, 2.929], [-6.519, -0.044, 4.917], [-8.037, 2.81, 4.907], [-3.228, 0.056, 4.894], [-4.89, 2.786, 4.931], [-6.434, 5.67, 4.884], [0.084, -0.006, 4.936], [-1.61, 2.803, 4.9], [-3.194, 5.622, 4.898], [-8.117, -0.949, 5.66], [-1.511, 4.67, 5.555], [-4.872, -0.895, 5.669], [-6.462, 1.797, 5.62], [-8.007, 4.688, 5.586], [-3.223, 7.553, 5.443], [-3.24, 1.906, 5.746], [-4.852, 4.662, 5.432], [-3.126, 5.689, 7.316], [-3.607, -0.828, 7.808], [-5.418, 4.889, 7.84], [-7.383, 4.4, 7.444], [-7.598, 2.326, 7.929], [-1.201, -0.175, 7.865], [-5.826, 0.336, 7.929], [-1.835, 3.41, 7.662], [-0.513, 1.717, 7.61], [-3.582, 1.602, 8.261], [-2.25, 2.73, 9.503], [-6.305, -1.127, 9.326], [-8.228, 3.029, 9.636], [-7.882, 5.035, 9.296], [-5.878, 5.046, 9.679], [-1.861, 8.216, 9.646], [-8.342, -0.921, 9.697], [-2.79, 7.72, 11.398], [-2.966, 2.472, 11.35], [-5.536, -0.467, 11.095], [-8.202, 2.259, 11.397], [-5.556, 5.177, 11.578], [-1.27, 1.276, 11.578], [-7.365, 0.308, 11.316], [-7.506, 6.029, 11.762], [-4.685, 7.095, 11.763], [-4.459, 1.098, 12.061], [-1.597, 3.812, 12.131], [-6.75, 3.485, 12.156], [-1.479, 6.442, 12.265], [-4.117, 3.922, 12.265], [-0.411, 2.422, 13.124], [-7.981, 4.812, 13.33], [-5.433, 2.466, 13.362], [-2.613, 4.969, 13.44], [-3.474, -0.277, 13.572], [-2.461, 8.076, 14.463], [-6.018, -0.386, 14.564], [-5.386, 5.285, 14.548], [-8.06, 2.163, 14.618], [-2.897, 2.292, 14.597], [-4.175, 3.779, 15.963], [-6.451, 6.63, 16.105], [-1.259, 6.546, 15.906], [-7.068, 0.902, 16.281], [-1.884, 0.917, 16.153], [-6.757, 3.76, 16.571], [-7.401, -1.885, 16.585], [-3.841, 6.552, 16.564], [-1.579, 3.766, 16.566], [-4.479, 1.0, 16.645], [-4.172, 3.773, 18.759], [-6.447, 6.58, 18.852], [-1.248, 6.535, 18.745], [-7.062, 0.943, 18.95], [-1.917, 0.941, 18.82], [-6.75, 3.746, 19.335], [-7.404, -1.913, 19.385], [-3.84, 6.593, 19.392], [-1.594, 3.773, 19.285], [-4.486, 0.994, 19.454]]}}], "notes_on_the_results": {"notes": ["in cells 1 and 2 one or more of the contact's atoms have at least four O neighbours, as in their oxide, which the mixed layer's thickness can miss; the barrier is that of this reacted interface", "in cells 1 and 2 the two interfaces together hold much more O than the semiconductor's formula gives, as the search could add and remove atoms; a real contact with less O to draw on could have another barrier", "at electron barriers under 0.37 eV the Fermi level is inside r²SCAN's own conduction band, whose electrons may hold the barrier up", "in all of its cells the two crystals have mixed, so the interface isn't abrupt: the barrier there is that of the mixed layer found, and not of the contact's own crystal and face, and the interface energy includes the heat of that reaction, as far as this thin cell and short search let it go", "the search could add or remove atoms at the chemical potentials given, as if from a reservoir, and the interface energy includes what that gained; had the two crystals been their only source, with pure elements left over, the same cells would give −2.05 J/m², or less if those elements reacted in turn"]}, "run_times": ["structure search with the learned potential PET-MAD, 3 runs (116 to 191 atoms): 831 to 1,170 s each on 16 vCPUs (AMD EPYC, Intel Xeon).", "r²SCAN relaxation in our DFT code, 2 runs (116 to 189 atoms): 99 to 401 s each on 16 vCPUs (AMD EPYC).", "r²SCAN single point in our DFT code (116 atoms): 531 s on 16 vCPUs (Intel Xeon).", "r²SCAN single point in our DFT code (189 atoms): 310 s on 16 vCPUs (AMD EPYC)."]}